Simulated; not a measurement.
{"material": "amorphous SiO₂/largely crystalline HfO₂ with an oxide layer of 75% Ga and 25% Sn", "family": "dipole layers between amorphous silica and largely crystalline hafnia", "design": {"dopant": "Ga", "codopant": "Sn", "share": 25}, "added_cations_1e14_per_cm2": {"Ga": 5.44, "Sn": 1.81}, "method": "Learned potentials made this structure. NEP89 quenched the two films, and PET-MAD relaxed them, and then, with every mass set to 25 u, melted the middle of the stack at 5000 K, held it at 3200 K for 4.5 ps, cooled it to 1400 K in 9 ps and then to 100 K, and relaxed it. r²SCAN at 500 eV (PAW, Γ point, dipole correction) then relaxed it for up to 12 steps, towards 0.12 eV/Å. Atoms tagged 0 stayed where the potentials put them, and those tagged 2 moved as one body. The undoped stacks' and crystalline oxides' values were calculated beforehand in the DFT code, with the same PAW files. A threshold shift is the vacuum step of a blank, which is the same stack with a layer of HfO₂, less this stack's.", "check_against_measurements": "This method missed its check: for six elements, differences between mean shifts were 0.32 V off, where 0.25 was allowed and predicting no change gives 0.44. That supports a large change's direction, and not its size. The other quantities are unchecked. No measured shift was compared for Ga. No measured shift was compared for Sn.", "limits": "There is no silicon channel, gate metal or fixed charge, and the layer was put at the interface by hand. The potentials have no explicit long-range electrostatics. PET-MAD's energies favour large dipoles more than r²SCAN's do, so it probably exaggerates differences between layers. The slab's free faces can set its gap. The melt's height is fixed by an assumed volume for each oxide, which the added thickness mostly repeats.", "note": "This is one small glass. Its step scatters from glass to glass by 0.6 to 1.2 V, depending on the layer, so only the mean of many is a prediction. A state's shares are as the DFT code divides it among the atoms, and another division would give other shares.", "zero_of_the_shifts": "The blank only adds HfO₂ to HfO₂, which should shift nothing, yet its vacuum step lies 0.26 ± 0.05 V from that of the stack with no layer, for an unknown cause. So the zero of these shifts is unsure by about that much, and those from the blank were mostly more negative than the measured ones.", "threshold_shift_of_all_cells_V": {"mean": 0.078, "standard_error": 0.067, "cells": 119, "mean_from_the_stack_with_no_layer": 0.344}, "r2SCAN": {"vacuum_step_hafnia_less_silica_eV": -1.089, "slab_gap_eV": 3.138, "highest_filled_state_shares": {"O": 0.95, "Si": 0.0, "Hf": 0.03, "Ga": 0.01, "Sn": 0.0}, "lowest_empty_state_shares": {"O": 0.57, "Si": 0.04, "Hf": 0.01, "Ga": 0.05, "Sn": 0.34}, "threshold_shift_V": -0.752, "largest_force_left_eV_per_angstrom": 0.087, "dopants": {"Ga": {"effective_coordination_number": 4.03, "oxygen_bond_angstrom": 1.864, "share_of_its_oxygens_on_Si": 0.39, "share_of_its_oxygens_on_Hf": 0.5}, "Sn": {"effective_coordination_number": 4.49, "oxygen_bond_angstrom": 2.003, "share_of_its_oxygens_on_Si": 0.5, "share_of_its_oxygens_on_Hf": 0.25}}, "Si_O_Si_bridges": 42, "oxygens_on_one_Si": 12, "O_O_bonds": 0}, "structure_from_the_learned_potentials": {"cell_angstrom": [10.5, 10.5, 29.0], "elements": "O Si O Si O O Si Si O Si O Si O O O O Si O O O O Si Si O O O Si O O O O O Si O O O O Si O O O O Si O O Si Si Si O O O Si O O Si O O O O O O Si Si O O O O O Si Si Si Si O Hf O O Hf O O O Hf Hf O O O Hf O Hf O Hf O O Hf O O O O Hf O O O O O Hf Hf O O Hf Hf O O Hf Hf O Hf O O Hf O O O O O O O O Hf O Hf O Hf O O O O O O Hf O O O Hf Hf Hf Ga Sn O O Ga Ga O O O O O O Ga O Ga O O Sn Ga O O", "tags": "001110000111110001010111100110010101011101101011111100110110000000000011112222222112121111212222121111112121222222222121111222211122121211112111111111111111111111111", "positions_angstrom": [[10.264, 2.8, 5.504], [2.263, 7.018, 7.048], [3.714, 4.922, 13.1], [7.451, 2.508, 10.273], [2.657, 6.155, 11.03], [3.798, 2.827, 8.293], [10.419, 5.594, 7.544], [8.931, 3.667, 6.013], [3.517, 6.931, 6.045], [3.313, 6.34, 12.519], [4.497, 1.018, 10.097], [4.644, 2.586, 9.671], [4.66, 7.226, 12.326], [5.818, 9.276, 10.903], [2.628, 7.058, 8.629], [5.298, 7.05, 7.869], [6.586, 6.3, 8.461], [7.043, 0.962, 10.613], [7.691, 7.498, 8.526], [8.812, 6.428, 10.645], [1.378, 5.684, 6.865], [0.043, 0.038, 12.826], [4.558, 8.755, 11.795], [9.001, 2.304, 9.827], [10.426, 8.964, 13.33], [4.754, 1.205, 6.352], [3.985, 2.627, 6.689], [6.207, 2.894, 9.277], [7.729, 8.89, 14.025], [5.816, 10.239, 8.322], [1.142, 0.468, 6.134], [7.793, 4.429, 15.222], [9.658, 3.0, 8.574], [5.453, 6.223, 14.947], [2.437, 2.69, 6.14], [5.575, 3.307, 13.566], [10.167, 6.987, 8.32], [7.533, 5.46, 11.163], [4.322, 3.412, 11.04], [10.074, 5.21, 12.827], [7.506, 3.908, 5.226], [0.965, 8.066, 10.52], [5.826, 0.08, 9.938], [3.308, 9.922, 7.444], [0.474, 0.058, 11.228], [5.055, 7.336, 6.282], [0.358, 9.526, 9.978], [9.033, 7.471, 9.391], [6.422, 5.761, 9.984], [7.641, 3.813, 11.228], [9.319, 9.024, 9.785], [4.135, 3.43, 12.667], [1.452, 8.335, 6.54], [1.031, 9.946, 8.541], [2.454, 7.489, 10.151], [0.955, 0.816, 13.887], [5.306, 8.948, 6.058], [3.063, 2.396, 13.164], [0.366, 4.515, 15.558], [5.923, 6.235, 5.416], [10.247, 4.506, 8.726], [1.723, 9.815, 7.119], [6.281, 4.722, 5.988], [6.855, 5.044, 7.477], [4.933, 3.802, 6.06], [8.547, 2.899, 7.395], [9.44, 5.187, 6.322], [0.447, 2.175, 7.989], [0.943, 2.064, 6.419], [4.836, 10.209, 7.017], [7.861, 10.488, 13.932], [8.616, 1.197, 16.637], [2.156, 2.557, 16.343], [4.139, 9.104, 18.471], [0.615, 6.364, 23.71], [0.61, 8.805, 23.772], [9.364, 2.418, 23.349], [2.36, 6.413, 21.752], [4.11, 6.362, 23.709], [2.362, 1.165, 21.768], [2.36, 7.659, 23.341], [7.494, 9.203, 18.689], [7.827, 2.405, 19.13], [9.361, 9.138, 21.958], [2.399, 4.55, 17.976], [5.863, 2.417, 23.349], [5.868, 0.081, 18.306], [5.836, 1.644, 19.561], [2.548, 8.1, 19.333], [2.366, 6.068, 19.376], [5.858, 6.417, 21.751], [8.948, 0.564, 12.875], [0.614, 5.0, 22.233], [2.361, 3.883, 21.952], [7.612, 8.806, 23.774], [0.612, 3.562, 23.768], [7.503, 8.336, 16.777], [9.361, 7.661, 23.342], [8.874, 0.219, 17.935], [4.045, 5.219, 20.173], [5.981, 8.041, 19.236], [7.157, 5.864, 12.652], [0.122, 9.001, 16.63], [9.505, 6.093, 19.487], [4.112, 10.252, 22.25], [0.497, 10.313, 20.028], [9.364, 6.413, 21.755], [0.586, 3.728, 17.252], [7.613, 10.253, 22.252], [5.863, 3.888, 21.954], [7.613, 1.12, 23.726], [2.362, 2.415, 23.35], [0.612, 10.252, 22.25], [9.365, 3.883, 21.95], [7.615, 5.0, 22.231], [0.615, 1.118, 23.726], [4.11, 8.804, 23.77], [9.416, 1.331, 19.669], [4.113, 1.118, 23.725], [8.744, 0.2, 15.366], [5.871, 3.736, 18.917], [9.275, 4.647, 18.052], [0.655, 2.274, 19.142], [5.863, 9.142, 21.962], [7.615, 3.562, 23.764], [5.862, 1.169, 21.768], [5.861, 7.66, 23.341], [4.281, 6.82, 17.985], [0.703, 8.795, 18.468], [7.696, 0.047, 20.205], [4.111, 4.999, 22.233], [2.361, 9.138, 21.959], [7.663, 5.424, 20.141], [9.363, 1.164, 21.769], [9.188, 8.131, 19.172], [7.61, 6.365, 23.704], [4.08, 1.062, 15.318], [2.299, 1.066, 19.559], [0.661, 5.158, 20.176], [3.862, 2.165, 18.862], [4.111, 3.561, 23.766], [7.37, 3.846, 17.519], [5.718, 7.147, 16.552], [5.792, 5.882, 19.483], [5.624, 2.178, 15.175], [0.256, 7.027, 13.064], [2.375, 10.221, 18.077], [4.063, 10.424, 20.133], [9.443, 4.953, 14.573], [2.362, 1.703, 14.689], [3.379, 8.715, 10.655], [6.394, 0.63, 14.217], [0.658, 6.784, 18.331], [9.666, 6.837, 14.789], [4.698, 8.95, 16.32], [5.187, 3.524, 16.388], [4.788, 9.97, 14.759], [9.677, 2.348, 16.766], [3.639, 3.286, 17.342], [4.251, 9.652, 13.086], [6.764, 5.789, 17.637], [9.082, 8.538, 15.522], [6.419, 4.993, 14.053], [7.169, 1.948, 16.492], [2.186, 7.092, 13.404]]}, "structure_after_r2SCAN": {"cell_angstrom": [10.5, 10.5, 29.0], "elements": "O Si O Si O O Si Si O Si O Si O O O O Si O O O O Si Si O O O Si O O O O O Si O O O O Si O O O O Si O O Si Si Si O O O Si O O Si O O O O O O Si Si O O O O O Si Si Si Si O Hf O O Hf O O O Hf Hf O O O Hf O Hf O Hf O O Hf O O O O Hf O O O O O Hf Hf O O Hf Hf O O Hf Hf O Hf O O Hf O O O O O O O O Hf O Hf O Hf O O O O O O Hf O O O Hf Hf Hf Ga Sn O O Ga Ga O O O O O O Ga O Ga O O Sn Ga O O", "tags": "001110000111110001010111100110010101011101101011111100110110000000000011112222222112121111212222121111112121222222222121111222211122121211112111111111111111111111111", "positions_angstrom": [[10.264, 2.8, 5.504], [2.263, 7.018, 7.048], [3.654, 4.891, 13.068], [7.47, 2.492, 10.253], [2.614, 6.149, 11.044], [3.798, 2.827, 8.293], [10.419, 5.594, 7.544], [8.931, 3.667, 6.013], [3.517, 6.931, 6.045], [3.328, 6.335, 12.513], [4.512, 1.041, 10.109], [4.662, 2.597, 9.644], [4.68, 7.191, 12.228], [5.833, 9.263, 10.863], [2.628, 7.058, 8.629], [5.298, 7.05, 7.869], [6.586, 6.3, 8.461], [7.042, 0.959, 10.621], [7.691, 7.498, 8.526], [8.831, 6.433, 10.601], [1.378, 5.684, 6.865], [0.061, 0.065, 12.712], [4.557, 8.721, 11.706], [9.017, 2.264, 9.81], [10.412, 8.977, 13.195], [4.754, 1.205, 6.352], [3.985, 2.627, 6.689], [6.231, 2.869, 9.249], [7.719, 8.904, 13.693], [5.816, 10.239, 8.322], [1.142, 0.468, 6.134], [7.838, 4.387, 15.008], [9.658, 3.0, 8.574], [5.424, 6.204, 14.711], [2.437, 2.69, 6.14], [5.589, 3.298, 13.348], [10.167, 6.987, 8.32], [7.576, 5.46, 11.114], [4.295, 3.5, 10.931], [10.186, 5.237, 12.6], [7.506, 3.908, 5.226], [0.958, 8.053, 10.534], [5.825, 0.088, 9.931], [3.308, 9.922, 7.444], [0.564, 0.085, 11.149], [5.055, 7.336, 6.282], [0.37, 9.519, 9.958], [9.035, 7.486, 9.373], [6.428, 5.752, 9.974], [7.68, 3.813, 11.179], [9.33, 9.031, 9.783], [4.109, 3.439, 12.546], [1.452, 8.335, 6.54], [1.031, 9.946, 8.541], [2.442, 7.465, 10.143], [0.95, 0.818, 13.794], [5.306, 8.948, 6.058], [3.067, 2.355, 12.992], [0.406, 4.458, 15.258], [5.923, 6.235, 5.416], [10.247, 4.506, 8.726], [1.723, 9.815, 7.119], [6.281, 4.722, 5.988], [6.855, 5.044, 7.477], [4.933, 3.802, 6.06], [8.547, 2.899, 7.395], [9.44, 5.187, 6.322], [0.447, 2.175, 7.989], [0.943, 2.064, 6.419], [4.836, 10.209, 7.017], [7.843, 10.502, 13.632], [8.629, 1.21, 16.336], [2.179, 2.539, 16.162], [4.132, 9.106, 18.154], [0.614, 6.368, 23.359], [0.609, 8.81, 23.421], [9.364, 2.422, 22.998], [2.36, 6.417, 21.4], [4.11, 6.367, 23.358], [2.361, 1.169, 21.416], [2.36, 7.663, 22.99], [7.497, 9.218, 18.352], [7.841, 2.42, 18.82], [9.361, 9.142, 21.608], [2.428, 4.587, 17.659], [5.863, 2.422, 22.998], [5.876, 0.095, 17.973], [5.857, 1.648, 19.232], [2.535, 8.123, 19.0], [2.38, 6.101, 19.049], [5.858, 6.421, 21.4], [8.981, 0.609, 12.646], [0.613, 5.004, 21.882], [2.361, 3.887, 21.601], [7.612, 8.81, 23.423], [0.612, 3.566, 23.417], [7.501, 8.362, 16.441], [9.361, 7.665, 22.991], [8.877, 0.224, 17.621], [4.039, 5.22, 19.838], [5.994, 8.042, 18.881], [7.241, 5.871, 12.604], [0.122, 9.028, 16.287], [9.508, 6.12, 19.16], [4.111, 10.256, 21.899], [0.504, 10.322, 19.677], [9.364, 6.417, 21.404], [0.608, 3.754, 16.99], [7.613, 10.258, 21.901], [5.863, 3.892, 21.603], [7.613, 1.124, 23.376], [2.362, 2.419, 22.999], [0.611, 10.256, 21.899], [9.365, 3.888, 21.599], [7.615, 5.004, 21.88], [0.615, 1.122, 23.375], [4.11, 8.808, 23.419], [9.433, 1.35, 19.336], [4.113, 1.122, 23.374], [8.716, 0.202, 15.075], [5.868, 3.742, 18.585], [9.296, 4.674, 17.731], [0.671, 2.295, 18.842], [5.863, 9.146, 21.611], [7.615, 3.566, 23.413], [5.862, 1.173, 21.416], [5.861, 7.664, 22.99], [4.277, 6.808, 17.696], [0.7, 8.807, 18.115], [7.69, 0.062, 19.864], [4.111, 5.003, 21.882], [2.36, 9.142, 21.608], [7.673, 5.414, 19.797], [9.362, 1.168, 21.418], [9.191, 8.153, 18.832], [7.61, 6.369, 23.354], [4.116, 1.075, 15.151], [2.308, 1.07, 19.208], [0.661, 5.167, 19.82], [3.881, 2.178, 18.569], [4.111, 3.565, 23.415], [7.419, 3.87, 17.222], [5.726, 7.151, 16.285], [5.79, 5.878, 19.166], [5.65, 2.165, 14.945], [0.343, 7.044, 12.904], [2.387, 10.231, 17.725], [4.058, 10.42, 19.792], [9.471, 4.944, 14.313], [2.379, 1.694, 14.533], [3.395, 8.688, 10.56], [6.377, 0.639, 13.918], [0.66, 6.798, 17.992], [9.69, 6.815, 14.591], [4.69, 8.946, 16.068], [5.209, 3.568, 16.078], [4.805, 9.999, 14.559], [9.691, 2.351, 16.5], [3.69, 3.333, 17.078], [4.158, 9.63, 12.952], [6.796, 5.806, 17.33], [9.08, 8.557, 15.189], [6.417, 4.943, 13.913], [7.176, 1.95, 16.208], [2.238, 7.134, 13.404]]}, "run_times": ["melt and quench of 2 cells with the learned potential PET-MAD, 64 runs (165 atoms): 4,170 to 7,216 s each on 4 vCPUs (AMD EPYC).", "r²SCAN relaxation, 128 runs (165 atoms): 129 to 1,462 s each on 16 vCPUs (AMD EPYC, Intel Xeon).", "HSE06 single point, 4 runs (165 atoms): 573 to 1,313 s each on 16 vCPUs (AMD EPYC, Intel Xeon)."]}